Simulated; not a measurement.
{"material": "amorphous SiO₂/largely crystalline HfO₂ with an oxide layer of 50% Y and 50% Zr", "family": "dipole layers between amorphous silica and largely crystalline hafnia", "design": {"dopant": "Y", "codopant": "Zr", "share": 50}, "added_cations_1e14_per_cm2": {"Y": 3.63, "Zr": 3.63}, "method": "Learned potentials made this structure. NEP89 quenched the two films, and PET-MAD relaxed them, and then, with every mass set to 25 u, melted the middle of the stack at 5000 K, held it at 3200 K for 4.5 ps, cooled it to 1400 K in 9 ps and then to 100 K, and relaxed it. r²SCAN at 500 eV (PAW, Γ point, dipole correction) then relaxed it for up to 12 steps, towards 0.12 eV/Å. Atoms tagged 0 stayed where the potentials put them, and those tagged 2 moved as one body. The undoped stacks' and crystalline oxides' values were calculated beforehand in the DFT code, with the same PAW files. A threshold shift is the vacuum step of a blank, which is the same stack with a layer of HfO₂, less this stack's.", "check_against_measurements": "This method missed its check: for six elements, differences between mean shifts were 0.32 V off, where 0.25 was allowed and predicting no change gives 0.44. That supports a large change's direction, and not its size. The other quantities are unchecked. Measured with Y alone, in other stacks: −0.14 V for 0.1 nm of its oxide, and −0.22 V for 0.7 nm (Zheng et al., IEEE Transactions on Electron Devices, 2022). No measured shift was compared for Zr.", "limits": "There is no silicon channel, gate metal or fixed charge, and the layer was put at the interface by hand. The potentials have no explicit long-range electrostatics. PET-MAD's energies favour large dipoles more than r²SCAN's do, so it probably exaggerates differences between layers. The slab's free faces can set its gap. The melt's height is fixed by an assumed volume for each oxide, which the added thickness mostly repeats.", "note": "This is one small glass. Its step scatters from glass to glass by 0.6 to 1.2 V, depending on the layer, so only the mean of many is a prediction. A state's shares are as the DFT code divides it among the atoms, and another division would give other shares.", "zero_of_the_shifts": "The blank only adds HfO₂ to HfO₂, which should shift nothing, yet its vacuum step lies 0.26 ± 0.05 V from that of the stack with no layer, for an unknown cause. So the zero of these shifts is unsure by about that much, and those from the blank were mostly more negative than the measured ones.", "threshold_shift_of_all_cells_V": {"mean": -0.286, "standard_error": 0.068, "cells": 128, "mean_from_the_stack_with_no_layer": -0.021}, "r2SCAN": {"vacuum_step_hafnia_less_silica_eV": -0.441, "slab_gap_eV": 4.237, "highest_filled_state_shares": {"O": 0.95, "Si": 0.0, "Hf": 0.02, "Y": 0.01, "Zr": 0.01}, "lowest_empty_state_shares": {"O": 0.43, "Si": 0.02, "Hf": 0.09, "Y": 0.04, "Zr": 0.42}, "threshold_shift_V": -0.613, "largest_force_left_eV_per_angstrom": 0.103, "dopants": {"Y": {"effective_coordination_number": 5.83, "oxygen_bond_angstrom": 2.288, "share_of_its_oxygens_on_Si": 0.41, "share_of_its_oxygens_on_Hf": 0.5}, "Zr": {"effective_coordination_number": 4.79, "oxygen_bond_angstrom": 2.054, "share_of_its_oxygens_on_Si": 0.16, "share_of_its_oxygens_on_Hf": 0.68}}, "Si_O_Si_bridges": 44, "oxygens_on_one_Si": 8, "O_O_bonds": 0}, "structure_from_the_learned_potentials": {"cell_angstrom": [10.5, 10.5, 29.0], "elements": "O Si O O O Si Si Si Si O O Si O O Si O O Si O O O Si O O O O O Si Si Si O O O O O Si O Si O Si O O O Si Si O O O Si Si O O Si O Si O O O O O O Si O O Si O O O O O O Si Hf O O Hf O Hf O Hf O O Hf O Hf O O O O O Hf Hf Hf O O Hf O O O Hf O Hf O Hf O O O O Hf Hf Hf Hf O Hf O O O Hf O O O O O Hf O Hf O O O O Hf O O O O Hf O O O O O Hf O O O Y O Y Y O O O Zr Zr O O O O Zr O O Zr O O O Y", "tags": "0001011010000111101011011110001101000101110000011001111010000110010101112222112111222211111122212211222211112211122221122121221111122111212222111111111111111111111111", "positions_angstrom": [[9.705, 2.914, 5.208], [5.353, 4.503, 6.619], [2.316, 9.972, 5.733], [6.162, 3.523, 10.541], [0.91, 6.389, 7.549], [8.439, 6.018, 12.103], [5.536, 8.875, 10.979], [0.956, 6.766, 5.95], [2.795, 7.428, 11.249], [6.154, 0.969, 7.815], [7.594, 1.298, 5.646], [10.492, 2.656, 8.359], [0.578, 3.699, 7.263], [6.92, 8.494, 10.156], [4.844, 2.562, 10.986], [1.764, 7.3, 9.987], [2.021, 10.205, 10.318], [9.18, 1.547, 5.985], [5.17, 10.131, 10.043], [6.654, 5.392, 6.24], [1.002, 3.978, 11.709], [2.037, 10.081, 11.98], [1.204, 1.643, 8.736], [0.508, 10.492, 12.43], [6.892, 6.037, 12.642], [5.456, 1.805, 12.266], [8.838, 4.417, 11.846], [7.882, 5.614, 7.245], [3.874, 9.891, 6.27], [2.011, 6.292, 8.734], [9.383, 6.557, 13.286], [6.301, 6.097, 9.869], [5.508, 2.968, 6.102], [2.731, 5.916, 11.986], [10.183, 0.298, 5.635], [0.75, 9.684, 6.198], [4.953, 0.424, 5.567], [7.512, 7.144, 9.564], [9.308, 1.839, 7.583], [2.41, 4.541, 11.099], [9.967, 10.495, 10.007], [3.595, 3.522, 11.401], [0.666, 5.363, 5.126], [6.073, 1.426, 6.249], [3.725, 6.947, 6.432], [9.153, 5.271, 6.401], [5.13, 4.514, 8.24], [2.229, 4.866, 9.513], [10.044, 3.572, 11.157], [10.303, 4.247, 5.942], [4.221, 5.457, 5.974], [10.012, 3.602, 9.564], [0.915, 0.078, 9.19], [8.493, 0.116, 12.52], [6.303, 4.591, 9.332], [3.804, 10.355, 7.834], [9.544, 2.079, 11.513], [2.442, 7.147, 5.496], [4.506, 8.368, 6.195], [0.769, 9.697, 7.832], [0.193, 8.203, 5.733], [6.394, 5.468, 14.109], [5.694, 9.194, 12.518], [7.91, 7.113, 7.896], [4.909, 0.551, 8.783], [2.174, 8.468, 12.303], [7.689, 4.542, 8.466], [4.397, 1.892, 9.575], [3.37, 6.848, 8.028], [3.125, 0.392, 12.755], [8.689, 6.701, 10.637], [9.73, 0.438, 11.55], [0.928, 6.59, 23.435], [0.919, 2.587, 21.867], [0.927, 5.113, 22.051], [4.426, 1.336, 23.448], [1.121, 1.197, 17.791], [2.064, 1.537, 16.006], [2.677, 5.439, 23.867], [1.218, 2.282, 19.668], [6.454, 2.666, 16.543], [2.484, 3.547, 15.508], [6.175, 3.999, 22.341], [6.178, 0.187, 23.874], [0.924, 1.332, 23.447], [7.924, 10.366, 22.053], [2.893, 1.21, 19.83], [2.741, 3.739, 20.224], [2.608, 8.729, 20.189], [6.714, 6.548, 15.293], [5.369, 7.55, 16.526], [4.565, 2.282, 19.745], [7.926, 6.588, 23.438], [4.422, 7.836, 21.86], [0.926, 10.368, 22.046], [9.941, 5.039, 18.549], [2.674, 2.629, 23.822], [7.921, 2.589, 21.862], [1.056, 3.785, 18.279], [9.889, 0.008, 18.156], [6.178, 7.879, 23.815], [7.925, 1.337, 23.446], [4.427, 10.364, 22.058], [2.676, 3.997, 22.346], [9.661, 3.922, 20.266], [6.178, 3.605, 20.255], [4.191, 1.625, 15.55], [4.872, 4.887, 14.27], [6.175, 9.25, 22.343], [9.675, 9.253, 22.332], [6.772, 0.603, 16.887], [2.899, 4.939, 18.495], [7.275, 4.121, 14.292], [4.426, 6.583, 23.442], [2.669, 7.882, 23.812], [9.668, 2.633, 23.823], [7.921, 7.838, 21.853], [0.798, 7.918, 19.682], [3.764, 8.2, 17.78], [9.677, 5.444, 23.865], [4.425, 5.112, 22.052], [8.379, 3.757, 18.159], [9.676, 7.884, 23.802], [4.44, 7.925, 19.695], [4.422, 2.585, 21.862], [2.674, 9.25, 22.338], [3.781, 7.594, 15.198], [9.318, 6.796, 19.327], [5.756, 9.471, 16.232], [6.104, 9.025, 20.284], [7.787, 8.207, 19.495], [9.677, 0.189, 23.863], [6.176, 5.437, 23.866], [9.716, 9.215, 20.082], [9.687, 1.397, 19.566], [7.901, 2.648, 19.721], [2.671, 0.187, 23.866], [6.286, 7.338, 18.379], [7.925, 5.116, 22.05], [0.928, 7.838, 21.849], [6.173, 2.63, 23.816], [9.674, 4.001, 22.346], [7.976, 9.658, 18.122], [4.01, 6.062, 19.621], [6.318, 1.371, 18.907], [7.52, 2.382, 12.852], [2.771, 10.127, 15.702], [4.854, 10.481, 14.035], [8.485, 3.389, 15.98], [0.534, 0.825, 15.109], [1.301, 6.278, 18.634], [9.491, 5.444, 16.498], [9.638, 7.015, 15.21], [4.67, 3.462, 16.065], [1.133, 7.036, 15.362], [8.789, 1.073, 16.712], [0.736, 8.927, 17.886], [4.03, 3.175, 18.02], [2.289, 8.468, 16.432], [9.148, 2.317, 14.235], [7.029, 0.732, 14.748], [9.186, 0.311, 14.598], [3.929, 5.468, 16.757], [9.264, 8.902, 15.458], [4.292, 7.79, 10.804], [2.819, 5.651, 14.681]]}, "structure_after_r2SCAN": {"cell_angstrom": [10.5, 10.5, 29.0], "elements": "O Si O O O Si Si Si Si O O Si O O Si O O Si O O O Si O O O O O Si Si Si O O O O O Si O Si O Si O O O Si Si O O O Si Si O O Si O Si O O O O O O Si O O Si O O O O O O Si Hf O O Hf O Hf O Hf O O Hf O Hf O O O O O Hf Hf Hf O O Hf O O O Hf O Hf O Hf O O O O Hf Hf Hf Hf O Hf O O O Hf O O O O O Hf O Hf O O O O Hf O O O O Hf O O O O O Hf O O O Y O Y Y O O O Zr Zr O O O O Zr O O Zr O O O Y", "tags": "0001011010000111101011011110001101000101110000011001111010000110010101112222112111222211111122212211222211112211122221122121221111122111212222111111111111111111111111", "positions_angstrom": [[9.705, 2.914, 5.208], [5.353, 4.503, 6.619], [2.316, 9.972, 5.733], [6.181, 3.525, 10.52], [0.91, 6.389, 7.549], [8.679, 6.133, 11.947], [5.568, 8.889, 10.975], [0.956, 6.766, 5.95], [2.799, 7.474, 11.196], [6.154, 0.969, 7.815], [7.594, 1.298, 5.646], [10.492, 2.656, 8.359], [0.578, 3.699, 7.263], [6.947, 8.504, 10.149], [4.852, 2.57, 10.942], [1.757, 7.335, 9.951], [2.026, 10.208, 10.287], [9.18, 1.547, 5.985], [5.196, 10.142, 10.034], [6.654, 5.392, 6.24], [1.061, 3.954, 11.684], [2.041, 10.113, 11.944], [1.204, 1.643, 8.736], [0.497, 10.54, 12.389], [7.144, 6.255, 12.452], [5.467, 1.771, 12.177], [8.94, 4.509, 11.76], [7.882, 5.614, 7.245], [3.874, 9.891, 6.27], [2.011, 6.292, 8.734], [9.679, 6.706, 13.06], [6.347, 6.111, 9.869], [5.508, 2.968, 6.102], [2.729, 5.964, 11.932], [10.183, 0.298, 5.635], [0.75, 9.684, 6.198], [4.953, 0.424, 5.567], [7.546, 7.17, 9.536], [9.308, 1.839, 7.583], [2.443, 4.558, 11.088], [9.964, 10.448, 9.949], [3.651, 3.572, 11.377], [0.666, 5.363, 5.126], [6.073, 1.426, 6.249], [3.725, 6.947, 6.432], [9.153, 5.271, 6.401], [5.13, 4.514, 8.24], [2.248, 4.878, 9.504], [10.101, 3.593, 11.114], [10.303, 4.247, 5.942], [4.221, 5.457, 5.974], [10.063, 3.673, 9.518], [0.918, 0.077, 9.172], [8.505, 0.216, 12.45], [6.312, 4.609, 9.329], [3.804, 10.355, 7.834], [9.592, 2.094, 11.359], [2.442, 7.147, 5.496], [4.506, 8.368, 6.195], [0.769, 9.697, 7.832], [0.193, 8.203, 5.733], [6.514, 5.739, 13.854], [5.741, 9.206, 12.502], [7.91, 7.113, 7.896], [4.909, 0.551, 8.783], [2.162, 8.495, 12.26], [7.689, 4.542, 8.466], [4.38, 1.901, 9.541], [3.37, 6.848, 8.028], [3.146, 0.42, 12.674], [8.841, 6.769, 10.459], [9.721, 0.461, 11.459], [1.198, 6.902, 23.093], [1.19, 2.899, 21.525], [1.198, 5.425, 21.709], [4.696, 1.648, 23.106], [1.337, 1.498, 17.531], [2.343, 2.001, 15.796], [2.948, 5.751, 23.525], [1.456, 2.616, 19.356], [6.662, 2.875, 16.38], [2.717, 4.03, 15.349], [6.446, 4.311, 21.999], [6.448, 0.499, 23.532], [1.195, 1.644, 23.105], [8.194, 10.678, 21.711], [3.146, 1.547, 19.513], [3.008, 4.067, 19.861], [2.877, 9.025, 19.864], [6.924, 6.778, 15.037], [5.569, 7.764, 16.27], [4.814, 2.608, 19.4], [8.197, 6.9, 23.096], [4.693, 8.148, 21.518], [1.196, 10.68, 21.704], [10.216, 5.336, 18.218], [2.945, 2.941, 23.48], [8.192, 2.901, 21.52], [1.315, 4.076, 17.918], [10.152, 0.305, 17.924], [6.449, 8.19, 23.473], [8.196, 1.649, 23.104], [4.697, 10.676, 21.717], [2.946, 4.309, 22.004], [9.97, 4.232, 19.927], [6.434, 3.932, 19.909], [4.374, 2.11, 15.006], [4.956, 5.324, 13.872], [6.446, 9.562, 22.001], [9.945, 9.565, 21.99], [7.048, 0.824, 16.646], [3.175, 5.229, 18.119], [7.12, 4.25, 14.17], [4.697, 6.895, 23.1], [2.94, 8.193, 23.471], [9.939, 2.945, 23.482], [8.192, 8.15, 21.511], [1.071, 8.195, 19.364], [3.984, 8.477, 17.503], [9.947, 5.756, 23.523], [4.696, 5.424, 21.71], [8.643, 4.054, 17.858], [9.947, 8.196, 23.461], [4.703, 8.195, 19.39], [4.693, 2.897, 21.52], [2.945, 9.562, 21.996], [3.981, 8.012, 14.924], [9.599, 7.092, 19.001], [5.945, 9.742, 16.034], [6.372, 9.32, 19.946], [8.049, 8.479, 19.191], [9.948, 0.501, 23.521], [6.447, 5.749, 23.524], [9.988, 9.508, 19.765], [9.916, 1.699, 19.303], [8.136, 2.94, 19.406], [2.942, 0.499, 23.524], [6.557, 7.61, 18.073], [8.196, 5.428, 21.708], [1.199, 8.15, 21.507], [6.443, 2.942, 23.475], [9.944, 4.313, 22.004], [8.248, 9.932, 17.822], [4.274, 6.338, 19.266], [6.588, 1.639, 18.679], [7.505, 2.401, 12.76], [3.072, 10.586, 15.596], [4.927, 10.615, 13.949], [8.634, 3.689, 15.719], [0.86, 1.354, 14.798], [1.576, 6.57, 18.291], [9.702, 5.742, 16.178], [9.89, 7.334, 14.957], [5.02, 3.807, 15.681], [1.35, 7.408, 15.167], [9.076, 1.366, 16.437], [1.003, 9.248, 17.612], [4.257, 3.442, 17.624], [2.54, 8.867, 16.188], [9.271, 2.619, 13.96], [7.227, 0.999, 14.565], [9.538, 0.654, 14.418], [4.346, 5.845, 16.456], [9.578, 9.242, 15.231], [4.307, 7.814, 10.782], [2.989, 6.023, 14.453]]}, "run_times": ["melt and quench of 2 cells with the learned potential PET-MAD, 64 runs (166 atoms): 2,063 to 6,118 s each on 4 vCPUs (AMD EPYC, Intel Xeon).", "r²SCAN relaxation, 128 runs (166 atoms): 125 to 1,102 s each on 16 vCPUs (AMD EPYC, Intel Xeon).", "HSE06 single point, 4 runs (166 atoms): 423 to 1,475 s each on 16 vCPUs (AMD EPYC, Intel Xeon)."]}